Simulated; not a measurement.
{"reaction": "Sn(NEt2)4 → Sn(NEt2)3 + NEt2", "what": "Loss of NEt2 from tetrakis(diethylamido)tin as a radical, in the gas", "ligands": {"NEt2": "diethylamido"}, "about": "Each species is calculated as one uncharged molecule in vacuum, in its lowest form found, whatever its form in a real solid, liquid or vapour. Molecules are chosen to fill series, and some have never been made.", "series": ["Loss of NEt2 from M(NEt2)4 as a radical, in the gas", "Loss of X from SnX4 as a radical, in the gas", "Loss of NEt2 from Sn(NEt2)Z3 as a radical, in the gas"], "method": {"program": "The DFT code, in Gaussian basis sets, with all electrons and scalar relativity (X2C).", "structures": "Shapes, conformers and spins were searched with the learned potential OrbMol-v2. The lowest few of each spin were then relaxed in PBE0-D3(BJ), which also gave the harmonic vibrations. That used x2c-TZVPPall on C and H, and the energies' basis on other atoms.", "energies": "Single points on those structures, each with a search for lower electronic states, in x2c-TZVPPall (quadruple zeta from K on) with added diffuse functions, and with no counterpoise correction. Open shells are unrestricted, and so is a singlet where that lowers it. Each species has the spin that is lowest in ωB97M-V, which is the main method. ωB97M(2) is a double hybrid.", "thermal_terms": "An ideal gas at 1 bar, of rigid rotors with PBE0-D3(BJ)'s unscaled harmonic vibrations. The entropy of modes under about 100 cm⁻¹ is damped by Grimme's formula. Only one conformer counts, so entropies and free energies of floppy molecules are rough. All the methods share these terms, and the spin–orbit shift.", "charges_and_bond_orders": "Intrinsic charges and spin populations come from the DFT code's own form of intrinsic atomic orbitals, and bond orders are Wiberg–Mayer indices in similar orbitals.", "spin_orbit_coupling": "Its shift is that of self-consistent two-component PBE0, in a triple-zeta basis with spin–orbit core potentials on heavy atoms. A light degenerate radical has its first-order lowering instead, and a free F, Cl or Br atom has its hydride's shift plus that lowering (an atom's from the DFT code's built-in PBE atom)."}, "check_against_measurements": "This reaction counts as unchecked, as the check had too few cases like it. On 36 measured main-group bond enthalpies (nearly all to H, halogens or alkyls, and none of them to Ga or In), ωB97M-V is off by a mean of 10 kJ/mol (3.1%), and passes the marks that were set beforehand.", "check_of_the_search": "Of 139 random reactions that were searched again, with 2.5 times the effort and other random starts, 0 of 263 species and 2 of 32 saddles came out over 4 kJ/mol lower. The largest fall in a barrier was 41 kJ/mol (13%). The reaction enthalpies moved by a mean of 0.1 kJ/mol (0.04%). That leaves out 1 whose repeat hadn't ended.", "products_less_reactants": {"enthalpy_at_298_K_kJ_per_mol": {"ωB97M-V": 248.2, "PBE0-D3(BJ)": 217.6, "r²SCAN-D4": 189.9, "ωB97M(2)": 249.3}, "agreement": "The 4 values agree on its sign. They span 59 kJ/mol, or 24% of ωB97M-V's.", "its_parts_kJ_per_mol": {"ωB97M-V electronic energy": 263.3, "spin–orbit shift": -0.2, "PBE0-D3(BJ) zero-point energy": -18.5, "heating to 298 K": 3.7}, "PBE0-D3(BJ)_entropy_at_298_K_J_per_mol_K": 235, "ωB97M-V_Gibbs_energy_at_1_bar_kJ_per_mol": {"298 K": 178, "500 K": 132, "700 K": 87}, "D3(BJ)_dispersion's_part_of_PBE0's_value_kJ_per_mol": 44.6}, "the_broken_bond_in_PBE0-D3(BJ)": {"ligand": "NEt2", "distances_Å": {"Sn–N": 2.047}, "bond_order": 0.76, "relaxed_force_constant_N_per_m": 237, "ligand's_intrinsic_charge_e": -0.35, "ligand's_Bader_charge_e": -0.53, "electronic_energy_to_part_the_unrelaxed_fragments_kJ_per_mol": 267, "their_relaxation_afterwards_kJ_per_mol": {"the rest": -23, "the ligand": -13}}, "ceilings_on_the_rate": {"method": "A rough ceiling, as no path was searched: the equilibrium constant, times the rate at which the two products would rejoin if every collision of hard spheres 5 Å across did so, and at most kT/h. A barrier to rejoining, a change of spin or the need to line up makes the real rate lower, perhaps by powers of ten. It's the forward rate alone, in the high-pressure limit, so a small molecule at a reactor's pressure can be far slower, and a surface far faster. The rates aren't checked against measurements, and an error of 10 kJ/mol changes one 8-fold at 300 °C. The methods share their entropies, whose error can be tenfold too, and isn't in the spread.", "200 °C": {"log10_of_the_rate_per_s": {"ωB97M-V": -5.5, "PBE0-D3(BJ)": -2.2, "r²SCAN-D4": 0.9, "ωB97M(2)": -5.7}, "spread_across_methods_in_powers_of_ten": 6.6, "in_ωB97M-V": {"set_by": "the products' parting", "ΔH_kJ_per_mol": 247, "log10_of_the_prefactor_of_exp(−ΔH/RT)_per_s": 21.7}}, "300 °C": {"log10_of_the_rate_per_s": {"ωB97M-V": -0.9, "PBE0-D3(BJ)": 1.9, "r²SCAN-D4": 4.5, "ωB97M(2)": -1.0}, "spread_across_methods_in_powers_of_ten": 5.4, "in_ωB97M-V": {"set_by": "the products' parting", "ΔH_kJ_per_mol": 246, "log10_of_the_prefactor_of_exp(−ΔH/RT)_per_s": 21.6}}, "400 °C": {"log10_of_the_rate_per_s": {"ωB97M-V": 2.4, "PBE0-D3(BJ)": 4.8, "r²SCAN-D4": 6.9, "ωB97M(2)": 2.3}, "spread_across_methods_in_powers_of_ten": 4.6, "in_ωB97M-V": {"set_by": "the products' parting", "ΔH_kJ_per_mol": 245, "log10_of_the_prefactor_of_exp(−ΔH/RT)_per_s": 21.4}}}, "species": [{"species": "Sn(NEt2)4", "name": "tetrakis(diethylamido)tin", "formula": "C16H40N4Sn", "spin": "singlet", "starts_relaxed": {"by the learned potential": 68, "by DFT, until clearly higher": 2}, "in_PBE0-D3(BJ)": {"bonds_to_the_centre": [{"ligand": "NEt2", "count": 3, "distances_Å": {"Sn–N": 2.021}, "bond_order": 0.8, "relaxed_force_constant_N_per_m": 277, "ligand's_intrinsic_charge_e": -0.36}, {"ligand": "NEt2", "count": 1, "distances_Å": {"Sn–N": 2.047}, "bond_order": 0.76, "relaxed_force_constant_N_per_m": 237, "ligand's_intrinsic_charge_e": -0.35}], "angles_degrees": {"N–Sn–N": [103, 106, 109, 114, 116]}, "centre's_charge_e": {"intrinsic": 1.44, "Bader": 2.17}, "dipole_moment_D": 0.48, "highest_filled_level_eV": -5.66, "orbital_gap_eV": 5.44, "zero_point_energy_kJ_per_mol": 1459.1, "entropy_at_298_K_J_per_mol_K": 787, "strongest_harmonic_infrared_bands_[cm⁻¹,km/mol]": [[1046, 140], [1238, 170], [2948, 169], [3115, 162], [3122, 192]], "atoms_Å": "Sn 0.000 0.000 0.000; C 0.001 1.884 -3.501; C 0.044 0.453 -2.985; N -0.808 0.178 -1.844; C -2.204 0.529 -1.992; C -2.910 -0.237 -3.099; H 0.720 2.011 -4.313; H 0.250 2.595 -2.711; H -0.983 2.149 -3.892; H -0.206 -0.227 -3.812; H 1.071 0.212 -2.700; H -2.340 1.608 -2.164; H -2.714 0.319 -1.048; H -2.491 -0.004 -4.080; H -3.971 0.021 -3.124; H -2.819 -1.314 -2.945; C 1.844 -3.182 -0.256; C 1.970 -1.922 -1.103; N 1.871 -0.664 -0.385; C 2.956 -0.370 0.529; C 4.256 -0.018 -0.179; H 1.939 -4.073 -0.881; H 2.620 -3.235 0.510; H 0.872 -3.213 0.241; H 1.189 -1.937 -1.870; H 2.920 -1.950 -1.653; H 2.656 0.473 1.156; H 3.146 -1.202 1.223; H 4.624 -0.847 -0.787; H 5.033 0.224 0.549; H 4.115 0.843 -0.835; C 0.415 -1.337 2.908; C -0.976 -1.643 2.391; N -1.145 -1.341 0.990; C -2.193 -2.079 0.328; C -3.603 -1.741 0.795; H 0.480 -1.547 3.977; H 0.680 -0.283 2.772; H 1.164 -1.940 2.393; H -1.172 -2.716 2.535; H -1.715 -1.121 3.020; H -2.114 -1.911 -0.749; H -2.027 -3.158 0.478; H -3.732 -1.956 1.857; H -3.823 -0.682 0.643; H -4.343 -2.326 0.244; C 1.825 2.867 -0.292; C 0.456 2.939 0.351; N 0.113 1.733 1.084; C -0.937 1.947 2.064; C -2.298 2.352 1.514; H 2.028 3.777 -0.861; H 1.905 2.023 -0.982; H 2.602 2.750 0.464; H 0.444 3.772 1.067; H -0.288 3.198 -0.419; H -1.057 1.039 2.659; H -0.590 2.723 2.761; H -3.009 2.512 2.328; H -2.702 1.571 0.867; H -2.242 3.275 0.935"}}, {"species": "Sn(NEt2)3", "name": "tris(diethylamido)tin", "formula": "C12H30N3Sn", "spin": "doublet", "⟨S²⟩_in_ωB97M-V": 0.761, "starts_relaxed": {"by the learned potential": 48, "by DFT, until clearly higher": 2}, "in_PBE0-D3(BJ)": {"bonds_to_the_centre": [{"ligand": "NEt2", "count": 2, "distances_Å": {"Sn–N": 2.073}, "bond_order": 0.84, "relaxed_force_constant_N_per_m": 182, "ligand's_intrinsic_charge_e": -0.28}, {"ligand": "NEt2", "count": 1, "distances_Å": {"Sn–N": 2.062}, "bond_order": 0.84, "relaxed_force_constant_N_per_m": 197, "ligand's_intrinsic_charge_e": -0.3}], "angles_degrees": {"N–Sn–N": [100, 101, 102]}, "centre's_charge_e": {"intrinsic": 0.89, "Bader": 1.46}, "centre's_intrinsic_spin_population": 0.4, "dipole_moment_D": 0.44, "highest_filled_level_eV": -5.09, "orbital_gap_eV": 2.31, "zero_point_energy_kJ_per_mol": 1088.0, "entropy_at_298_K_J_per_mol_K": 685, "strongest_harmonic_infrared_bands_[cm⁻¹,km/mol]": [[2940, 296], [2985, 145], [3042, 180], [3119, 132], [3127, 142]], "atoms_Å": "Sn 0.000 0.000 0.000; C -0.116 2.305 -3.512; C 0.235 0.956 -2.898; N -0.703 0.555 -1.869; C -1.930 0.013 -2.402; C -2.916 -0.427 -1.340; H 0.617 2.578 -4.275; H -0.116 3.081 -2.744; H -1.099 2.297 -3.985; H 0.289 0.195 -3.692; H 1.229 1.028 -2.454; H -1.725 -0.832 -3.080; H -2.415 0.778 -3.025; H -2.525 -1.264 -0.754; H -3.848 -0.757 -1.802; H -3.151 0.389 -0.654; C 3.479 -1.337 0.362; C 2.923 -0.357 -0.662; N 1.968 0.597 -0.148; C 2.517 1.649 0.679; C 3.165 2.752 -0.148; H 4.207 -2.011 -0.097; H 3.979 -0.819 1.183; H 2.673 -1.940 0.786; H 2.446 -0.925 -1.470; H 3.756 0.182 -1.133; H 1.702 2.085 1.261; H 3.246 1.261 1.404; H 3.989 2.374 -0.756; H 3.565 3.535 0.502; H 2.430 3.202 -0.818; C -0.001 0.283 3.218; C -0.940 1.309 2.621; N -0.773 1.494 1.200; C -1.664 2.489 0.644; C -1.195 3.914 0.912; H -0.123 0.240 4.301; H 1.042 0.528 3.005; H -0.201 -0.719 2.826; H -1.981 1.033 2.864; H -0.766 2.268 3.129; H -1.722 2.341 -0.436; H -2.685 2.362 1.039; H -1.130 4.130 1.980; H -0.208 4.075 0.474; H -1.889 4.633 0.471"}}, {"species": "NEt2", "name": "diethylaminyl radical", "formula": "C4H10N", "smiles": "CC[N]CC", "spin": "doublet", "⟨S²⟩_in_ωB97M-V": 0.754}], "run_times": ["search over shapes, conformers and spins, with the learned potential OrbMol-v2, 3 runs (15 to 61 atoms): 29 to 1,665 s each on 4 vCPUs (AMD EPYC).", "PBE0-D3(BJ) relaxations and vibrations, in the DFT code (61 atoms): 1,316 s on 32 vCPUs (Intel Xeon).", "single points in four functionals, with PBE0's charges and bond orders, in the DFT code (61 atoms): 412 s on 32 vCPUs (AMD EPYC).", "PBE0-D3(BJ) relaxations and vibrations, in the DFT code (46 atoms): 5,312 s on 16 vCPUs (AMD EPYC).", "single points in four functionals, with PBE0's charges and bond orders, in the DFT code (46 atoms): 321 s on 16 vCPUs (AMD EPYC).", "PBE0-D3(BJ) relaxations and vibrations, in the DFT code (15 atoms): 48 s on 4 vCPUs (AMD EPYC).", "single points in four functionals, with PBE0's charges and bond orders, in the DFT code (15 atoms): 64 s on 4 vCPUs (AMD EPYC).", "PBE0 single points without and with spin–orbit coupling, in the DFT code (61 atoms): 45 s on 32 vCPUs (AMD EPYC).", "PBE0 single points without and with spin–orbit coupling, in the DFT code (46 atoms): 404 s on 16 vCPUs (Intel Xeon).", "PBE0 single points without and with spin–orbit coupling, in the DFT code (15 atoms): 57 s on 4 vCPUs (AMD EPYC).", "PBE0-D3(BJ) single points of the two unrelaxed fragments, in the DFT code (46 atoms): 21 s on 16 vCPUs (AMD EPYC)."]}